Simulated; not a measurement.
{"step": "MoCl2* → MoCl* + Cl*", "face": "tetragonal MoSi₂(110)", "about": "Part of a network of reactions for the thermal atomic layer deposition of MoSi2 on itself. The slab was cut from the crystal at rev-vdW-DF2's lattice (a = 3.215, c = 7.867 Å), and is 6.8 Å thick, with its lowest 50% of atoms held and Mo and Si outermost. In rev-vdW-DF2 its surface energy is 8% above that of the lowest face that was tried, (112), at chemical potentials midway between those of the film's equilibria with its two neighbouring solids. In rev-vdW-DF2's tests of this slab with Cl, CO and an adatom, a finer k-mesh than the energies' moved an energy of adsorption by up to 0.005 eV (0.2%), a wider cell (where the site was the same) by 0.007 eV (0.3%), and more held layers by 0.04 eV (2.1%), where the percentages are of those energies' mean size. The film is taken to be this form of the crystal, though it may grow in another, or be amorphous.", "method": "Plane-wave PAW DFT in our DFT code. rev-vdW-DF2 made the structures and vibrations, from starts that learned potentials proposed, and r²SCAN+rVV10, optB88-vdW and RPBE are single points on those structures. optB88-vdW is close kin to rev-vdW-DF2, so their agreement shows little, and RPBE has no dispersion, so it binds large fragments too weakly. A star marks what is adsorbed. Each fragment is alone in its cell on a clean face, where a film that grows is crowded and rough. Energies are electronic, with no zero-point energy unless they say so. The slab is Mo28Si56, with its lowest 42 atoms held, in a cell of 1.25 nm² by 25 Å, with a dipole correction. Its k-mesh is 2×2 shifted for structures and 3×3 for energies, which are extrapolated from a Gaussian smearing of 0.2 eV. Each energy had a search for lower electronic states. rev-vdW-DF2's also tested for a magnet, and the other methods have spin only where it found one. Wavenumbers are with the slab held still, so by the reduced mass the stretch of a bond to one of its atoms is too low, by up to about half where that atom is much the lighter. Reactants and products are each at their lowest found, and apart, from runs that aren't among those timed here. Atoms count as bonded within 1.22 times the sum of their covalent radii plus 0.1 Å, and hollows of different stacking aren't told apart.", "search": "The learned potential PET-MAD began 18 scans and 40 guesses with the bonds half made, and refined the lowest, which it also tried at 24 other places. Another learned potential climbed from 32 copies of the lowest tops. DFT tried 3 of the lowest paths, and a lower one may exist. Moves between sites and conformers are taken to be faster than the step. One calculator jumped between all these structures, which is the likely cause of any warning on its trajectory's energy.", "known_errors": ["Against 15 barriers of small molecules on Ru, Rh, Ir and NiAl, derived from measurements (three are those of functionals that match molecular beams, one of them RPBE), the mean absolute error was 0.41 eV (46% of the mean size) in rev-vdW-DF2, 0.50 (55%) in r²SCAN+rVV10, 0.35 (39%) in optB88-vdW and 0.16 (18%) in RPBE. On average rev-vdW-DF2 put the 7 from the gas 0.56 eV (77%) too low, the 5 splittings on the surface 0.29 eV (31%) too low and the 3 recombinations 0.28 eV (22%) too high. In rev-vdW-DF2, 29 differences between them of over 0.2 eV (0.87 on average) were 58% off, and 86% had the right sign. So rev-vdW-DF2 missed our pass mark (0.2 eV and 25%, with differences under 50% off and 85% right in sign). RPBE met it. Trends between faces are barely tested. No measured case had a halogen, a precursor or a large ligand, or was on Mo or a silicide.", "In all 26 whole reactions that were checked against tabulated enthalpies (of metal halides, carbonyls and RuO₄), all four methods put the way from the gaseous precursor to the film too far uphill, by a mean 1.6 to 1.9 eV a molecule (47% to 57% of the mean size). Their spread doesn't show this error, and how it's shared among the steps is unknown.", "A random 162 steps were searched again on PET-MAD alone, about three times as hard and from another seed. In rev-vdW-DF2 its top was over 0.1 eV lower (about 14% of a typical barrier) in 24, and that much higher in 11. Only 10 of the lower ones were converged saddles that lead to the products, and those were at most 0.5 eV lower.", "As a test of the program alone, VASP made r²SCAN+rVV10 single points on the same structures for 1099 steps of smaller fragments without spin. Its barriers differed from our DFT code's by a mean 0.004 eV (0.6% of their mean size), and by at most 0.03."], "outcome": "The top is a saddle that was converged on DFT's forces, with a negative curvature along its mode. DFT relaxations from its two sides gave the structures before and after it. Those could stop at 0.05 eV/Å, so either may be a shelf and no true minimum.", "top_above_the_reactants_eV": {"rev-vdW-DF2": 0.82, "r²SCAN+rVV10": 1.15, "optB88-vdW": 0.79, "RPBE": 0.67, "range": "0.48 eV, 56% of their mean size (0.36 eV without RPBE)"}, "reaction_energy_eV": {"rev-vdW-DF2": 0.58, "r²SCAN+rVV10": 0.88, "optB88-vdW": 0.52, "RPBE": 0.34, "range": "0.54 eV, 93% of their mean size (0.36 eV without RPBE)", "signs": "agree"}, "rates": {"about": "By transition-state theory, at kT/h over the highest in free energy of the top and the two sides, with no tunnelling, diffusion or count of equivalent paths. Where two fragments meet, a constant is per site, and is to be multiplied by both coverages. The adsorbate's atoms vibrate harmonically on a rigid slab, with imaginary modes and those under 50 cm⁻¹ raised to that, which understates the entropy of what is loosely bound.", "°C": [200, 300, 400], "forward": {"rev-vdW-DF2_zero_point_change_to_the_top_eV": -0.01, "rev-vdW-DF2_prefactor_over_the_top_at_300_°C_per_s": "5.9e+12", "log10_rate_constant_per_s": {"rev-vdW-DF2": [4.2, 5.7, 6.8], "r²SCAN+rVV10": [0.7, 2.8, 4.3], "optB88-vdW": [4.5, 5.9, 7.0], "RPBE": [5.8, 7.0, 7.9], "range": [5.1, 4.2, 3.6], "range_without_RPBE": [3.8, 3.1, 2.7]}}, "backward": {"rev-vdW-DF2_zero_point_change_to_the_top_eV": -0.01, "rev-vdW-DF2_prefactor_over_the_top_at_300_°C_per_s": "2.2e+12", "log10_rate_constant_per_s": {"rev-vdW-DF2": [9.8, 10.3, 10.6], "r²SCAN+rVV10": [9.6, 10.1, 10.4], "optB88-vdW": [9.5, 10.0, 10.4], "RPBE": [9.0, 9.6, 10.0], "range": [0.8, 0.7, 0.6], "range_without_RPBE": [0.3, 0.3, 0.2]}}}, "in_rev-vdW-DF2": {"apart": {"MoCl2*": "Mo to 2 Mo and 2 Si; Cl to 1 Mo (×2)", "MoCl*": "Mo to 2 Mo and 2 Si", "Cl*": "Cl to 1 Mo"}, "along_the_path": {"before": {"eV_against_the_top_on_the_structures_mesh": -0.22, "parting_Mo1–Cl3_Å": 2.35, "bonded": "Mo to 1 Mo and 3 Si"}, "top": {"eV_against_the_top_on_the_structures_mesh": 0.0, "parting_Mo1–Cl3_Å": 3.29, "bonded": "Mo to 2 Mo and 2 Si; Cl to 1 Mo"}, "after": {"eV_against_the_top_on_the_structures_mesh": -0.1, "parting_Mo1–Cl3_Å": 4.53, "bonded": "Mo to 1 Mo and 3 Si; Cl to 1 Mo"}}, "at_the_top": {"bonds_to_the_slab_Å": {"Mo1–Si(s)": [2.37, 2.46], "Mo1–Mo(s)": [2.42, 3.44], "Cl3–Mo(s)": [2.5]}, "own_bonds_Å": {"Mo1–Cl2": 2.29}, "bader_charge_e": -0.58, "bader_charges_e": {"Mo1": 0.54, "Cl2": -0.55, "Cl3": -0.56}, "work_function_eV": {"clean": 4.45, "with_it": 5.33}, "d_band_centre_of_the_bonded_atoms_when_clean_eV": -0.11, "largest_move_of_a_slab_atom_Å": 0.25, "wavenumbers_cm-1": "47i 45 49 76 128 165 202 224 387", "structure_Å": "Mo1 0.00 0.00 1.76; Cl2 0.91 -0.28 3.85; Cl3 -2.45 -2.13 2.32; Si(s) -1.54 -0.71 -0.02; Si(s) 0.30 1.56 0.00; Mo(s) -2.28 1.80 -0.07; Mo(s) 1.08 -1.17 -0.07; Mo(s) -3.14 -2.67 -0.03"}}, "run_times": ["a search for a fragment's poses with the learned potential PET-MAD (87 atoms): 387 s on 16 vCPUs (AMD EPYC).", "a search for a step's saddles with the learned potential PET-MAD (87 atoms): 1,425 s on 16 vCPUs (AMD EPYC).", "rev-vdW-DF2 search for a saddle and its ends in our DFT code, with the learned potential PET-MAD choosing the steps, 2 runs (87 atoms): 867 to 1,572 s each on 16 vCPUs (Intel Xeon).", "rev-vdW-DF2 relaxation of a slab in our DFT code (84 atoms): 23 s on 16 vCPUs (AMD EPYC).", "rev-vdW-DF2 single point on a slab in our DFT code, with a search for lower electronic states, 3 runs (84 to 87 atoms): 23 to 317 s each on 16 vCPUs (AMD EPYC).", "r²SCAN+rVV10 single point on a slab in our DFT code, with a search for lower electronic states, 2 runs (84 to 87 atoms): 89 to 177 s each on 16 vCPUs (AMD EPYC, Intel Xeon).", "optB88-vdW single point on a slab in our DFT code, with a search for lower electronic states, 2 runs (84 to 87 atoms): 34 to 76 s each on 16 vCPUs (AMD EPYC, Intel Xeon).", "RPBE single point on a slab in our DFT code, with a search for lower electronic states, 2 runs (84 to 87 atoms): 25 to 37 s each on 16 vCPUs (AMD EPYC).", "searches for saddles and their ends with a learned potential, and not DFT (87 atoms): 26 s on one shared H100.", "rev-vdW-DF2 force constants of an adsorbate by finite differences in our DFT code (87 atoms): 651 s on 16 vCPUs (Intel Xeon)."]}